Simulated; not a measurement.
{"formula": "YPd7Zn5", "space_group": "Imm2", "property": "orbital make-up of the electronic states", "method": {"name": "r²SCAN, with Löwdin's projections of the states", "program": "our DFT code", "known_error": "In our tests on 61 crystals, our DFT code and VASP agreed within 0.05 eV on a centre and 1 point on a share nine times in ten, but another choice of orbitals often changes a share by 10 to 60% of itself, and typically moves a centre by 0.1 eV, or by 0.3 for an early metal's d and 0.7 for a metal's p."}, "notes": ["Our DFT code projects the states on free atoms' orbitals, made orthogonal by Löwdin's method, and our own script averages over energy, so counts and shares are approximate.", "A shell's centre is the mean energy of the middle 80% of its filled states, over all its element's atoms, and its marks are the means around their 10% and 90% points. Its count includes its share of the bonds, so a formally empty shell has one too.", "In our tests against measurement (in arXiv:1505.05245 and arXiv:2007.11150), r²SCAN put the d states of Zn and Cd 1.6 to 3.2 eV too high.", "Energies are from the Fermi level, and states are counted down to −12 eV, or −17 for Y 4d and Zn 3d. A shell may have gaps between its marks, so its centre is a mean and needn't be a level. Weight in a distant band can pull a mark far out, and the centre too.", "Densities of states are of both spins, and are converged to about 5%, except beside narrow peaks and in dips. Those at the Fermi level are averaged over about 0.1 eV, so beside a steep edge they take in its tail.", "The d shell of Y is wide enough to take in part of the neighbours' states, so its weight in the filled states and at the Fermi level can be too high."], "caution": "Some of these results are doubtful; see the notes after them.", "structure": {"cell": {"a": 5.199, "b": 8.774, "c": 8.73}, "sites": [["Y", "2a", 0, 0, 0], ["Pd", "2a", 0, 0, 0.3384], ["Pd", "2a", 0, 0, 0.6529], ["Pd", "2b", 0, 0.5, 0.7168], ["Pd", "4d", 0, 0.2934, 0.4844], ["Pd", "4d", 0, 0.3422, 0.9958], ["Zn", "2b", 0, 0.5, 0.2625], ["Zn", "8e", 0.2472, 0.2516, 0.7403]], "relaxed_in": "r²SCAN", "starting_structure": "a calculated one from the Alexandria database"}, "values": {"filled_shells": {"Y 4d": {"electrons_per_atom": 2.0, "centre_eV": -2.99, "lower_mark_eV": -6.3, "upper_mark_eV": -0.6}, "Pd 4d": {"electrons_per_atom": 9.5, "centre_eV": -2.93, "lower_mark_eV": -4.7, "upper_mark_eV": -1.4}, "Zn 3d": {"electrons_per_atom": 10.0, "centre_eV": -7.48, "lower_mark_eV": -8.0, "upper_mark_eV": -6.8}}, "states_at_the_fermi_level_per_eV_per_atom": 0.3, "mean_states_per_eV_per_atom_in_ranges_from_the_fermi_level": {"−1.5 to 0 eV": 0.52, "−0.3 to 0 eV": 0.29, "0 to 0.3 eV": 0.32, "0 to 1.5 eV": 0.37}, "shares_at_the_fermi_level_percent": {"Pd 4d": 35, "Y 4d": 10, "Zn 3d": 1, "the rest": 53}, "states_at_the_fermi_level_per_eV_per_atom_of_its_element": {"Y 4d": 0.41, "Pd 4d": 0.2, "Zn 3d": 0.009}}, "ground_state": {"method": "r²SCAN", "program": "our DFT code", "energy_above_hull_meV_per_atom": 86, "magnetic_order": "none"}, "notes_on_the_results": {"notes": ["Within 1.5 eV of the Fermi level the density of states, per eV and atom and averaged over about 0.1 eV, is highest (1.07) at the lower end of that range. Within 1.5 eV of the Fermi level it is lowest (0.28) at −0.15 eV.", "The rest of the states lies in shells that aren't named, such as most elements' outer s, or in no orbital, as between the atoms. At the Fermi level it is so large that the named shells are a poor description. Most metals' empty p shells aren't projected on, so their neighbours' counts and shares take in part of that weight."]}, "run_times": {"this_property": ["Our DFT code, r²SCAN single point with density of states (13 atoms, 8×8×8 k-mesh, 15×15×15 k-mesh for the density of states): 2.9 min on 16 vCPUs (Intel Xeon)."]}}